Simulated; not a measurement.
{"material": "amorphous Ti₇₉Al₂₁ oxide", "family": "optical oxide films and glasses", "design": {"base": "Ti", "second": "Al", "second_percent": 21, "third": null, "third_percent": 0, "fourth": null, "fourth_percent": 0}, "nominal_atomic_percent": {"Al": 7.25, "O": 65.46, "Ti": 27.29}, "method": "The learned potential PET-MAD-S 1.6 cooled 6 melts of about 100 atoms (starting temperature 2900 to 3300 K) at 63 to 73 K/ps, with its pressure corrected to DFT's, to 45% of their starting temperature, and then to 300 K in a few ps. r²SCAN+rVV10 then relaxed each glass's atoms and volume at 0 K. Springs kept the hot anions from pairing. So fast a quench leaves more disorder than a real glass has, and the composition may really crystallise or unmix. VASP then calculated the cells in r²SCAN+rVV10 at one k-point, without spin. A cell counts as relaxed if no force is over 0.15 eV/Å. A learned potential proposes how the ions follow a strain or a field, and directions in which it slides are pinned. That can leave one cell's modulus a fifth too high. The moduli are Voigt's averages, an upper bound. Neighbours are counted within 1.32 times the cation's usual distance to its three nearest anions, and their means are over the cations. The mean bond length averages each kind of bond's median. The formation energy is from the elements' crystals and molecules, whose runs had their own cutoff and k-meshes, with no correction. The electrons' responses are plain r²SCAN's. The spectrum is of independent electrons on a finer mesh, with the empty bands raised by HSE06's shift. Tauc's line is fitted where α is 30,000 to 200,000 per cm, and no gap is given where it ends well below the cells' lowest transitions. The index is at 633 nm, from ε∞ in a finite field, with that spectrum's dispersion.", "check_against_measurements": {"summary": "Against measurements on dense films and bulk glasses of oxides and oxynitrides, this method's mean error, and its root-mean-square error in a change, were: density 1% low and 5% (45 cases); Young's modulus 18% low and 21% (29 cases); index 1% high and 3% (34 cases); dielectric constant κ 3% low and 37% (76 cases); Tauc gap 13% low and 23% (31 cases, and 1 with no value). Over amorphous materials of all sorts, they were 1% high and 2% for 50 bond lengths, and 1% high and 13% for 53 coordination numbers. No formation energy or thermal conductivity was compared.", "properties": {"density": {"bar": "met", "least_change_taken_as_resolved": "12%"}, "Young's modulus": {"bar": "missed, with an error in a change of 21% (23% among films), against a bar of 11% and 64% for predicting no change", "least_change_taken_as_resolved": "26%"}, "refractive index": {"bar": "missed, with an error in a change of 4.1% among films, against a bar of 3.5% and 19% for predicting no change", "least_change_taken_as_resolved": "7%"}, "dielectric constant κ": {"bar": "missed, with an error in a change of 37% (45% among films), against a bar of 15% and 90% for predicting no change", "least_change_taken_as_resolved": "57%"}, "Tauc gap": {"bar": "missed, with an error in a change of 23%, against a bar of 9% and 39% for predicting no change", "least_change_taken_as_resolved": "26%"}, "mean bond length": {"bar": "missed, with an error in a change of 2.7% among films, against a bar of 2% and 22% for predicting no change", "least_change_taken_as_resolved": "4%"}, "mean coordination number": {"bar": "missed, with an error in a change of 13% (15% among films), against a bar of 10% and 69% for predicting no change", "least_change_taken_as_resolved": "17%"}}}, "density_g_per_cm3": {"mean": 3.749, "standard_error": 0.029, "cells": 6}, "youngs_modulus_gpa": {"mean": 131.752, "standard_error": 7.348, "cells": 6}, "refractive_index": {"mean": 2.272, "standard_error": 0.02, "cells": 4}, "static_dielectric_constant": {"mean": 24.958, "standard_error": 1.462, "cells": 4}, "tauc_gap_ev": {"mean": 4.071, "standard_error": 0.028, "cells": 4}, "mean_coordination": {"mean": 5.444, "standard_error": 0.033, "cells": 6}, "mean_bond_length_angstrom": {"mean": 1.922, "standard_error": 0.006, "cells": 6}, "formation_energy_ev_per_atom": {"mean": -3.27, "standard_error": 0.004, "cells": 6}, "reuss_lower_bound_on_youngs_modulus_gpa": 117.033, "neighbours": {"Al": {"O": {"number": 4.705, "median_distance_angstrom": 1.806}}, "O": {"Al": {"number": 0.528, "median_distance_angstrom": 1.806}, "Ti": {"number": 2.347, "median_distance_angstrom": 1.948}}, "Ti": {"O": {"number": 5.644, "median_distance_angstrom": 1.948}}}, "spectrum": {"note": "Near and below the gap it includes the defect states that so fast a quench leaves.", "photon_energy_ev": [3.1, 3.6, 4.1, 4.6, 5.1, 5.6, 6.1, 6.6, 7.1], "epsilon_2": [0.0, 0.0, 0.055, 1.179, 3.935, 5.843, 6.259, 5.788, 5.381]}, "notes_on_the_results": {"remarks": ["HSE06's highest filled and lowest empty levels at Γ, which may be a defect's, lie 4.06, 3.98, 4.06, 4.10 eV apart in the cells. It puts the six levels on each side of the gap 1.20 eV further apart, on average, than r²SCAN does.", "Tauc's line is fitted to the cells' mean r²SCAN spectrum of independent electrons, raised by that much, where α is 30,000 to 200,000 cm⁻¹. α first reaches 10,000 cm⁻¹ at 4.20 eV and 100,000 cm⁻¹ at 4.65 eV.", "The cells' own indices are 2.216, 2.306, 2.270, 2.293, and those cells' mean density is 3.747 g/cm³."]}, "run_times": ["melt and quench on the learned potential PET-MAD-S 1.6 (with VASP's single points, to correct its pressure), 6 runs (96 to 104 atoms): 3,726 to 5,512 s each on 4 vCPUs (AMD EPYC, Intel Xeon).", "r²SCAN+rVV10 relaxation in VASP, 6 runs (96 to 104 atoms): 433 to 5,343 s each on 16 vCPUs (AMD EPYC, Intel Xeon).", "r²SCAN response to a field in VASP, 4 runs (96 to 101 atoms): 851 to 1,920 s each on 16 vCPUs (AMD EPYC, Intel Xeon).", "r²SCAN+rVV10 force constants in VASP, 4 runs (96 to 101 atoms): 756 to 1,963 s each on 16 vCPUs (AMD EPYC).", "r²SCAN+rVV10 elastic constants in VASP, 6 runs (96 to 104 atoms): 1,155 to 2,435 s each on 16 vCPUs (AMD EPYC, Intel Xeon).", "HSE06 levels in VASP, 4 runs (96 to 101 atoms): 194 to 275 s each on 16 vCPUs (AMD EPYC).", "r²SCAN optical spectrum in VASP, 4 runs (96 to 101 atoms): 435 to 1,121 s each on 16 vCPUs (AMD EPYC, Intel Xeon)."]}